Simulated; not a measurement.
{"formula": "KSn2P2", "space_group": "R-3m", "property": "relaxed structure and formation energy", "method": {"name": "r²SCAN+rVV10", "program": "dft", "known_error": "On layered crystals in our tests, it missed measured formation enthalpies by 0.08 eV per atom and volumes by 1.9% on average. Its competing phases and elements may have used any of our builds. Put on one zero, their energies agreed within 0.13 meV per atom in nine of ten, but about one magnetic run in fifty ended in another state."}, "notes": ["A learned potential took the relaxation's first steps, and DFT finished it. No distortion of lower symmetry was looked for, except any that an order of spins or orbitals brings, so the crystal may be unstable against one.", "The values with spin–orbit coupling rest on a further run, with no atom moved. All the others leave it out.", "The hull is built from a list of measured and predicted phases of these elements, in the same method. Most of those were relaxed by a learned potential and then loosely by DFT, which in a few left the potential's cell as it was.", "The states at the Fermi level are averaged over about 0.1 eV.", "The formation energy is relative to bcc K, grey Sn and black P (measured enthalpies usually start from red P or else from white P, which lies higher).", "Our list of phases has no other structure of this formula, so none was compared."], "values": {"formation_energy_eV_per_atom": -0.334, "energy_above_hull_meV_per_atom": 0, "cohesive_energy_eV_per_atom": 3.32, "band_gap_eV": 0.0, "states_at_fermi_level_per_eV_per_atom": 0.29, "unenhanced_sommerfeld_coefficient_mJ_per_K2_per_mol_of_atoms": 0.69, "density_g_per_cm3": 4.33, "volume_Å3_per_atom": 25.99, "magnetic_order": "none", "formation_energy_with_spin_orbit_eV_per_atom": -0.33, "band_gap_with_spin_orbit_eV": 0.0, "states_at_fermi_level_with_spin_orbit_per_eV_per_atom": 0.29, "dimensions_of_bonding": 2, "is_polar": false, "nearest_neighbours_Å": {"Sn–P": 2.6, "K–P": 3.26}, "neighbours": {"K": "6 P at 3.26 Å", "Sn": "3 P at 2.60 Å and 3 Sn at 3.37 Å", "P": "3 Sn at 2.60 Å and 3 K at 3.26 Å"}, "shortest_distances_of_other_pairs_Å": {"K–K": 3.94}, "lowest_mixture_of_other_formulas": [{"formula": "KSn3P3", "space_group": "Pnma", "share_of_atoms": 0.7, "formation_energy_eV_per_atom": -0.27, "structure_is_by_analogy": true}, {"formula": "KSnP", "space_group": "P6_3mc", "share_of_atoms": 0.3, "formation_energy_eV_per_atom": -0.466, "structure_is_by_analogy": true}], "energy_above_that_mixture_meV_per_atom": -5}, "structure": {"cell": {"a": 3.94, "c": 29.001}, "sites": [["K", "3a", 0, 0, 0], ["Sn", "6c", 0, 0, 0.2095], ["P", "6c", 0, 0, 0.4138]], "relaxed_in": "r²SCAN+rVV10", "before_relaxation": {"source": "a calculated one, made by putting other elements into a structure from the Materials Project or the Crystallography Open Database and relaxing it with the learned potential PET-OMat", "space_group": "R-3m", "cell": {"a": 3.987, "c": 29.471}, "sites": [["K", "3a", 0, 0, 0], ["Sn", "6c", 0, 0, 0.2097], ["P", "6c", 0, 0, 0.4141]]}}, "notes_on_the_results": {"notes": ["Through its 3 P, Sn shares corners with 6 Sn (Sn–P–Sn 99°). That count leaves out K.", "The strongest bonds, judged by their lengths, form layers, and the shortest contact between those is Sn–Sn at 3.37 Å.", "The relaxed crystal is itself among the listed phases, one from Alexandria.", "No moments survive from a start with parallel spins."]}, "run_times": {"relaxation_and_ground_state": ["r²SCAN+rVV10 single point, 3 runs (5 atoms): from 4 s (338 k-points, light settings) to 8 s (100 k-points, spin-polarised) on 4 vCPUs (Intel Xeon), summing to 18 s.", "r²SCAN+rVV10 relaxation, 2 runs (5 atoms): 9 s (392 k-points, 6 steps) and 10 s (784 k-points, 4 steps) on 16 vCPUs (Intel Xeon).", "r²SCAN+rVV10 single point with band energies (5 atoms, 432 k-points, bands at 208 k-points): 5 s on 16 vCPUs (Intel Xeon).", "r²SCAN+rVV10 single point with density of states (5 atoms, 169 k-points, 1,352-point k-mesh for the density of states): 12 s on 4 vCPUs (Intel Xeon).", "r²SCAN+rVV10+SOC single point with density of states (5 atoms, 169 k-points, 1,352-point k-mesh for the density of states): 12 s on 16 vCPUs (Intel Xeon).", "Together these used 12 vCPU-minutes."]}}